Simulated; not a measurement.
{"formula": "K2PbCeS4", "space_group": "P2/m", "property": "spin–orbit splittings at the band edges", "method": {"name": "r²SCAN with spin–orbit coupling", "program": "dft", "known_error": "In our tests on 11 semiconductors with no atom heavier than tellurium, r²SCAN's split-off energies were typically 5% under the measured ones (in Carrier and Wei, arXiv:cond-mat/0403409), while its gaps are usually too narrow, and its spin splittings have had only one test against measurement (Sakano et al., arXiv:1205.3005)."}, "notes": ["The bands, and so the gap, were made self-consistent with spin–orbit coupling, with no atom moved.", "The crystal has an inversion, which with time reversal keeps every level twofold, so no band's spins are split.", "Coordinates of k are in the reciprocal axes of the conventional cell.", "The remaining notes are on the crystal's structure and ground state.", "r²SCAN leaves the 4f electron of trivalent Ce at the Fermi level, which can make an insulator a metal. A partly filled 4f shell has several states in r²SCAN, and a calculation can end in one that is up to 0.1 eV per atom above the lowest.", "Without spin–orbit coupling, the gap in r²SCAN+rVV10 of a compound of Pb, Bi or Po can be far wider than the real one, as it is in PbTe and Bi₂Te₃.", "With spin–orbit coupling a gap in r²SCAN+rVV10 is usually too narrow, so it needn't be nearer the real one than the gap without."], "caution": "The crystal's structure or ground state is in some doubt; see the notes after the results.", "values": {"r²SCAN_gap_without_the_coupling_eV": 0.62, "r²SCAN_gap_with_the_coupling_eV": 0.46, "valence_top_at": "zone-boundary point k = (0.5, 0, 0)", "conduction_bottom_at": "zone-boundary point k = (0.5, 0.5, 0)", "valence_spin_splitting_meV": 0, "valence_spin_splitting_coefficient_α_eV_Å": 0, "conduction_spin_splitting_meV": 0, "conduction_spin_splitting_coefficient_α_eV_Å": 0}, "structure": {"cell": {"a": 7.295, "b": 4.18, "c": 7.574, "beta": 108.12}, "sites": [["K", "1a", 0, 0, 0], ["K", "1e", 0.5, 0.5, 0], ["Pb", "1f", 0, 0.5, 0.5], ["Ce", "1g", 0.5, 0, 0.5], ["S", "2m", 0.2623, 0, 0.7106], ["S", "2n", 0.2815, 0.5, 0.2936]], "relaxed_in": "r²SCAN+rVV10", "starting_structure": "a calculated one from the Alexandria database"}, "ground_state": {"method": "r²SCAN+rVV10", "program": "dft", "energy_above_hull_meV_per_atom": 0, "magnetic_order": "none"}, "notes_on_the_results": {"notes": ["Without the coupling, neither edge is a threefold level that lies clear of the other bands, so no split-off energy is given.", "The remaining notes are on the crystal's structure and ground state.", "Its Ce comes out tetravalent, with no moment, which is doubtful in a compound without N, O, F or Cl: in our tests Ce was trivalent in all 30 such compounds that had a gap and a measured structure, though most of their formulas ask for that. So the real crystal, if it exists, may have moments on Ce, and then a narrower gap or none, whatever the method's usual error."]}, "run_times": {"this_property": ["r²SCAN single point, 2 runs (8 atoms): 8 s (48 k-points) and 16 s (168 k-points) on 4 vCPUs (AMD EPYC).", "r²SCAN single point with band energies (8 atoms, 96 k-points, bands at 182 k-points): 7 s on 16 vCPUs (AMD EPYC).", "r²SCAN single point with band energies (8 atoms, 96 k-points, bands at 50 k-points): 16 s on 4 vCPUs (AMD EPYC).", "r²SCAN+SOC single point with band energies (8 atoms, 72 k-points, with a search for the band edges over many further k-points): 8 s on 16 vCPUs (AMD EPYC).", "Together these used 6.7 vCPU-minutes."]}}